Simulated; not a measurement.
{"formula": "Cd2UOsO8", "space_group": "Cmmm", "property": "electric field gradients and quadrupole couplings", "method": {"name": "r²SCAN", "program": "dft", "known_error": "These runs use's own PAW data, which differ from the ground state's."}, "notes": ["The gradients are for atoms at rest. Vzz is the tensor's principal value of largest size. A coupling is the size of eQVzz/h, for the isotope's tabulated quadrupole moment Q (Stone, IAEA, INDC(NDS)-0833, 2021). A site's number counts its element's sites in the structure's order.", "Spin–orbit coupling is left out, which can move the gradients at and beside U and Os. In our tests it moved some heavy elements' by next to nothing, and Bi's in Bi₂Se₃ by over half.", "We haven't compared a gradient at Os with measurement, so the known error doesn't cover it.", "The remaining notes are on the crystal's structure and ground state.", "Where empty 5f levels set the gap, that in r²SCAN can be far narrower than a hybrid functional's, and we haven't tested it against measurement."], "caution": "Some of these results are doubtful; see the notes after them.", "structure": {"cell": {"a": 6.977, "b": 7.096, "c": 6.494}, "sites": [["Cd", "4k", 0, 0, 0.2582], ["U", "2b", 0.5, 0, 0], ["Os", "2c", 0.5, 0, 0.5], ["O", "4g", 0.2196, 0, 0], ["O", "4h", 0.2448, 0, 0.5], ["O", "8n", 0, 0.3141, 0.2669]], "relaxed_in": "r²SCAN", "starting_structure": "a calculated one from the Alexandria database"}, "values": {"sites": {"Cd": {"Vzz_1e21_V_per_m2": -6.76, "asymmetry": 0.52}, "U": {"Vzz_1e21_V_per_m2": null}, "Os": {"Vzz_1e21_V_per_m2": 6.74, "asymmetry": 0.51, "Vzz_axis": "along c", "isotope": "189Os", "quadrupole_coupling_size_MHz": 140, "highest_NQR_line_MHz": 73.1}, "O1": {"Vzz_1e21_V_per_m2": 2.99, "asymmetry": 0.84, "isotope": "17O", "quadrupole_coupling_size_MHz": 1.85, "highest_NQR_line_MHz": 0.504}, "O2": {"Vzz_1e21_V_per_m2": -0.77, "asymmetry": 0.39, "isotope": "17O", "quadrupole_coupling_size_MHz": 0.479, "highest_NQR_line_MHz": 0.14}, "O3": {"Vzz_1e21_V_per_m2": 7.63, "asymmetry": 0.5, "isotope": "17O", "quadrupole_coupling_size_MHz": 4.72, "highest_NQR_line_MHz": 1.36}}}, "ground_state": {"method": "r²SCAN", "program": "dft", "energy_above_hull_meV_per_atom": 45, "magnetic_order": "none"}, "notes_on_the_results": {"notes": ["In 10²¹ V/m², Vzz comes out as −64.6 (asymmetry 0.72) at U. That isn't given as a value, since the f shell may be partly filled, and this calculation can't be relied on for which of its orbitals are filled.", "By Löwdin's projections in the DFT code, Os's d orbitals hold 5.65 electrons, and dxy + dx²−y² − (dxz + dyz)/2 − dz² is −0.34, with z along the axis of Vzz. These counts move charge from anions to cations, so they compare only between sites with like neighbours, and to about 0.03 electron. A positive imbalance makes Vzz more positive, but uneven p orbitals, which aren't counted, often outweigh it.", "Where the asymmetry is near 1, Vzz's sign and axis say little."]}, "run_times": {"this_property": ["r²SCAN single point with electric field gradients (12 atoms, 256 k-points): 32 s on 4 vCPUs (Intel Xeon).", "r²SCAN single point (12 atoms, 256 k-points): 56 s on 4 vCPUs (Intel Xeon).", "Together these used 5.9 vCPU-minutes."]}}